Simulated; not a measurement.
{"formula": "HfTaB4", "space_group": "P6/mmm", "property": "electric field gradients and quadrupole couplings", "method": {"name": "r²SCAN", "program": "dft", "known_error": "In our tests on 74 crystals, 83 quadrupole couplings of various elements lay typically 10% from the measured ones, and within 25% four times in five, though small ones can be far off."}, "notes": ["The gradients are for atoms at rest. Vzz is the tensor's principal value of largest size. A coupling is the size of eQVzz/h, for the isotope's tabulated quadrupole moment Q (Stone, IAEA, INDC(NDS)-0833, 2021).", "Spin–orbit coupling is left out, which can move the gradients at and beside Hf and Ta. In our tests it moved some heavy elements' by next to nothing, and Bi's in Bi₂Se₃ by over half."], "caution": "Some of these results are doubtful; see the notes after them.", "values": {"sites": {"Hf": {"Vzz_1e21_V_per_m2": 12.3, "asymmetry": 0.0, "isotope": "177Hf", "quadrupole_coupling_size_MHz": 999, "highest_NQR_line_MHz": 214}, "Ta": {"Vzz_1e21_V_per_m2": 5.03, "asymmetry": 0.0, "isotope": "181Ta", "quadrupole_coupling_size_MHz": 385, "highest_NQR_line_MHz": 82.6}, "B": {"Vzz_1e21_V_per_m2": 0.0}}}, "structure": {"cell": {"a": 3.113, "c": 6.767}, "sites": [["Hf", "1a", 0, 0, 0], ["Ta", "1b", 0, 0, 0.5], ["B", "4h", "1/3", "2/3", 0.2558]], "relaxed_in": "r²SCAN", "starting_structure": "a calculated one from the Materials Project"}, "ground_state": {"method": "r²SCAN", "program": "dft", "energy_above_hull_meV_per_atom": 21, "magnetic_order": "none"}, "notes_on_the_results": {"notes": ["At B, Vzz is under 0.005 in size, and is counted as zero.", "At Hf and Ta, a coarser mesh of k-points may change the gradient by up to a quarter, or by 0.04 × 10²¹ V/m² where it is small."]}, "run_times": {"this_property": ["r²SCAN single point with electric field gradients, 2 runs (6 atoms): 17 s (8,112 k-points) and 19 s (4,000 k-points) on 4 vCPUs (AMD EPYC)."]}}